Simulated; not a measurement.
{"formula": "BaSn2Bi2", "space_group": "R-3m", "property": "optical response and colour of a metal", "method": {"name": "r²SCAN+rVV10", "program": "dft", "known_error": "In our tests on 21 metals, its reflectance near 633 nm missed the measured one by 4 percentage points in the median, but by 19 to 28 in copper, TiN and AuAl₂, and in an earlier test by 38 in VN."}, "notes": ["The spectrum is that of independent particles, without local fields or spin–orbit coupling. The free electrons' damping isn't calculated, but taken as 0.1 eV. The transitions between bands are smeared by 0.1 eV, and their lifetimes, which would smooth peaks and dips, are left out.", "A reflectance is a flat surface's at normal incidence, and the colour is that of its mirror reflection in daylight. They and ε are means over polarisations. The film is free-standing and has that mean ε, and the sunlight is AM1.5G. The sphere is far smaller than the wavelength, and a value for a range is a mean over photon energy."], "caution": "Some of these results are doubtful; see the notes after them.", "structure": {"cell": {"a": 4.642, "c": 28.599}, "sites": [["Ba", "3a", 0, 0, 0], ["Sn", "6c", 0, 0, 0.2023], ["Bi", "6c", 0, 0, 0.4132]], "relaxed_in": "r²SCAN+rVV10", "starting_structure": "a calculated one from the Alexandria database"}, "values": {"unscreened_plasma_energy_of_free_electrons_eV": null, "polarisation_of_plasmon_and_onset": "none, as they are those of the mean ε", "lowest_plasmon_eV": null, "interband_onset_eV": null, "reflectance_percent": {"450 nm": 64, "550 nm": 62, "633 nm": 55, "650 nm": 55}, "permittivity_at_633_nm": {"ε1": 19, "ε2": 30}, "interband_ε2": {"0.5 eV": 12, "0.75 eV": 22, "1 eV": 21, "1.25 eV": 23, "1.5 eV": 24, "2 eV": 32, "3 eV": 22, "5 eV": 2.3}, "colour_CIELAB": {"L*": 82, "a*": -3, "b*": -3, "C*": 4}, "sunlight_absorbed_by_an_opaque_piece_percent": 43, "daylight_through_a_10_nm_film_percent": 11, "width_of_hyperbolic_range_eV": 0.0, "absorption_of_a_small_sphere_in_water_um2_per_um3": {"400 to 700 nm": 7.8, "700 to 1350 nm": 2.5}, "mean_interband_ε2_from_800_to_2500_nm": 21}, "ground_state": {"method": "r²SCAN+rVV10", "program": "dft", "energy_above_hull_meV_per_atom": 65, "magnetic_order": "none"}, "notes_on_the_results": {"notes": ["In this method it is a semimetal, whose few free carriers depend on how the Fermi level is smeared. Their plasma energy comes out about 0.6 eV (0.7 across c and 0.2 along c), which is too rough to count as a value, and the plasmon gets none either.", "Up to 8 eV, the mean ε₂ of the transitions between bands has local peaks of 40 at 2.2 eV and 3.0 at 7.1 eV. It is already over 1 at 0.3 eV, the lowest energy that is looked at, so no onset is given.", "At 633 nm, by axis, ε is 19 + 37i across c and 20 + 17i along c. Depending on the polarisation, it reflects 59% across c and 48% along c, a contrast of 11 points.", "The absorption of a small sphere of it in water has no strong, clear peak between 0.5 and 5 eV, but rises to 212 μm² per μm³ by 5 eV. The sphere's plasmon needs ε₁ near −3.5 and a small ε₂.", "From 2.21 eV to 3.04 eV, ε₁ is negative for one polarisation and positive for another. But to count as hyperbolic it has to be larger in size than ε₂ in both, and no such range is 0.05 eV wide. Within that stretch it comes nearest at 2.59 eV, where ε is −9.8 + 30i across c and 9.6 + 30i along c.", "The remaining notes are on the crystal's structure and ground state.", "The ground state's bands, in r²SCAN+rVV10, touch or overlap only slightly, and that functional can close a real gap."]}, "run_times": {"this_property": ["r²SCAN+rVV10 single point with independent-particle optics (5 atoms, 392 k-points, 87 bands, k·p interpolation between the k-points): 38 s on 4 vCPUs (AMD EPYC)."]}}